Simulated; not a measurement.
{"material": "amorphous SiO₂/largely crystalline HfO₂ with an oxide layer of 50% Dy and 50% W", "family": "dipole layers between amorphous silica and largely crystalline hafnia", "design": {"dopant": "Dy", "codopant": "W", "share": 50}, "added_cations_1e14_per_cm2": {"Dy": 3.63, "W": 3.63}, "method": "Learned potentials made this structure. NEP89 quenched the two films, and PET-MAD relaxed them, and then, with every mass set to 25 u, melted the middle of the stack at 5000 K, held it at 3200 K for 4.5 ps, cooled it to 1400 K in 9 ps and then to 100 K, and relaxed it. r²SCAN in our DFT code at 500 eV (PAW, Γ point, dipole correction) then relaxed it for up to 12 steps, towards 0.12 eV/Å. Atoms tagged 0 stayed where the potentials put them, and those tagged 2 moved as one body. The undoped stacks' and crystalline oxides' values were calculated beforehand in our DFT code, with the same PAW files. A threshold shift is the vacuum step of a blank, which is the same stack with a layer of HfO₂, less this stack's. The learned potential is poor for open 4f shells, so it melted Y in place of Dy, and only the DFT relaxation tells the two apart. There Dy is trivalent, with its 4f electrons held in the core, so their levels are left out of the gap.", "check_against_measurements": "This method missed its check: for six elements, differences between mean shifts were 0.32 V off, where 0.25 was allowed and predicting no change gives 0.44. That supports a large change's direction, and not its size. The other quantities are unchecked. Measured with Dy alone, in other stacks: about −0.25 V from a 1 nm cap, of which an unknown share reached the interface (Van Elshocht et al., Journal of Vacuum Science and Technology B 27, 209, 2009). No measured shift was compared for W.", "limits": "There is no silicon channel, gate metal or fixed charge, and the layer was put at the interface by hand. The potentials have no explicit long-range electrostatics. PET-MAD's energies favour large dipoles more than r²SCAN's do, so it probably exaggerates differences between layers. The slab's free faces can set its gap. The melt's height is fixed by an assumed volume for each oxide, which the added thickness mostly repeats.", "note": "This is one small glass. Its step scatters from glass to glass by 0.6 to 1.2 V, depending on the layer, so only the mean of many is a prediction. A state's shares are as our DFT code divides it among the atoms, and another division would give other shares.", "caution": "Some of these results are doubtful; see the notes after them.", "zero_of_the_shifts": "The blank only adds HfO₂ to HfO₂, which should shift nothing, yet its vacuum step lies 0.26 ± 0.05 V from that of the stack with no layer, for an unknown cause. So the zero of these shifts is unsure by about that much, and those from the blank were mostly more negative than the measured ones.", "threshold_shift_of_all_cells_V": {"mean": -0.297, "standard_error": 0.073, "cells": 128, "mean_from_the_stack_with_no_layer": -0.032}, "r2SCAN": {"vacuum_step_hafnia_less_silica_eV": -1.413, "slab_gap_eV": 3.646, "highest_filled_state_shares": {"O": 0.96, "Si": 0.0, "Hf": 0.03, "Dy": 0.01, "W": 0.01}, "lowest_empty_state_shares": {"O": 0.39, "Si": 0.0, "Hf": 0.04, "Dy": 0.03, "W": 0.54}, "threshold_shift_V": -0.21, "largest_force_left_eV_per_angstrom": 0.115, "dopants": {"Dy": {"effective_coordination_number": 5.22, "oxygen_bond_angstrom": 2.249, "share_of_its_oxygens_on_Si": 0.38, "share_of_its_oxygens_on_Hf": 0.29}, "W": {"effective_coordination_number": 4.32, "oxygen_bond_angstrom": 1.815, "share_of_its_oxygens_on_Si": 0.06, "share_of_its_oxygens_on_Hf": 0.56}}, "Si_O_Si_bridges": 45, "oxygens_on_one_Si": 6, "O_O_bonds": 0}, "structure_from_the_learned_potentials": {"cell_angstrom": [10.5, 10.5, 30.0], "elements": "O Si O Si O O O Si Si Si Si O O O O O O O Si O O O O O O O O Si Si O O O Si Si Si Si O O O O O Si O Si Si O O Si O O O Si Si Si O O Si O O O O O O O O O O Si Si O O Si O O O O Hf O Hf O Hf O O O O O O O Hf O O O O Hf O Hf Hf Hf Hf Hf O O O O O O O O Hf Hf O O O O O O O O Hf Hf O O Hf O Hf O O Hf O Hf O Hf O O Hf O Hf O Hf Hf O Hf O O O O O Dy O W W O O O O W O O O O O Dy Dy O O W O O O Dy", "tags": "11100011011101111000110011011101001011001111000111100000000100000100000112211211111112122112122122112222121111211122211212222222211211212212112211111111111111111111111111", "positions_angstrom": [[9.546, 7.065, 11.967], [2.377, 2.212, 13.582], [6.317, 2.583, 9.649], [8.991, 2.382, 6.377], [5.299, 9.043, 7.276], [9.316, 6.219, 5.291], [2.186, 0.602, 13.245], [8.784, 0.672, 11.574], [4.609, 7.704, 7.859], [1.859, 4.374, 11.528], [5.273, 2.273, 10.859], [1.929, 0.315, 10.555], [9.418, 9.768, 7.639], [10.333, 1.047, 12.1], [6.909, 5.598, 9.589], [6.202, 5.136, 13.959], [4.344, 5.124, 9.57], [3.86, 3.095, 8.165], [1.38, 1.75, 6.736], [6.755, 5.609, 5.284], [3.721, 2.196, 10.352], [4.914, 7.587, 9.467], [10.026, 8.776, 5.29], [5.055, 3.831, 6.025], [5.708, 3.482, 11.967], [8.562, 1.188, 10.065], [8.08, 2.36, 7.731], [5.466, 6.157, 10.05], [9.482, 5.51, 11.517], [2.881, 5.336, 12.288], [10.437, 7.407, 7.489], [5.486, 0.918, 11.658], [5.292, 5.45, 5.957], [2.692, 6.386, 6.308], [2.824, 1.124, 9.469], [8.342, 5.941, 8.917], [5.682, 6.109, 11.676], [9.499, 5.442, 9.89], [0.071, 2.704, 6.65], [8.96, 0.892, 5.673], [1.986, 4.313, 9.875], [1.25, 0.161, 12.003], [0.294, 4.72, 11.966], [9.955, 8.531, 11.456], [9.948, 10.167, 6.14], [8.339, 5.241, 7.476], [8.464, 3.611, 5.458], [7.425, 1.607, 8.988], [8.702, 9.55, 11.655], [0.755, 9.125, 12.223], [1.987, 2.884, 12.155], [4.161, 2.634, 6.642], [5.199, 0.071, 7.791], [8.218, 5.172, 5.857], [0.951, 0.298, 6.138], [2.693, 2.35, 5.971], [10.4, 7.28, 5.858], [2.547, 5.174, 7.401], [3.906, 0.121, 8.77], [10.367, 8.569, 9.881], [8.208, 7.57, 8.758], [5.4, 6.366, 7.324], [3.919, 6.022, 5.274], [6.625, 0.3, 8.499], [1.715, 1.569, 8.3], [3.851, 2.568, 14.08], [4.995, 1.237, 6.665], [9.597, 8.398, 8.489], [3.162, 4.442, 8.729], [3.12, 7.67, 7.202], [1.366, 6.71, 5.456], [6.511, 4.872, 12.393], [2.708, 9.532, 20.478], [1.813, 9.704, 24.722], [1.814, 6.207, 24.726], [2.605, 6.784, 17.593], [4.039, 4.506, 20.539], [1.811, 2.704, 24.722], [6.314, 9.764, 19.137], [0.331, 5.55, 17.075], [3.887, 0.974, 20.588], [7.085, 3.204, 17.404], [2.528, 1.038, 19.049], [2.659, 4.366, 18.999], [7.211, 2.877, 14.776], [4.218, 4.457, 22.713], [2.148, 9.49, 17.187], [9.467, 4.462, 22.711], [2.963, 7.955, 24.298], [5.269, 9.779, 21.036], [10.305, 9.743, 20.872], [9.471, 7.954, 22.713], [1.209, 2.92, 17.236], [2.96, 0.955, 24.295], [6.738, 0.957, 22.909], [9.292, 7.053, 16.75], [0.377, 9.705, 23.193], [5.628, 6.206, 23.197], [4.023, 7.954, 20.656], [9.411, 7.776, 20.432], [9.464, 0.961, 22.71], [1.493, 4.457, 22.908], [9.504, 9.709, 24.661], [9.502, 2.709, 24.662], [0.096, 4.334, 19.225], [9.506, 6.206, 24.668], [0.59, 7.652, 15.685], [5.293, 6.26, 21.095], [1.256, 9.92, 19.092], [9.296, 4.585, 20.698], [6.742, 4.458, 22.907], [9.065, 0.422, 15.42], [0.116, 2.658, 21.096], [3.44, 7.613, 15.016], [4.214, 0.956, 22.712], [7.065, 6.206, 24.725], [4.255, 9.707, 24.67], [1.113, 2.584, 14.582], [6.48, 2.576, 19.294], [8.209, 0.957, 24.294], [2.836, 6.35, 20.464], [4.255, 6.204, 24.666], [8.214, 7.956, 24.296], [1.498, 7.956, 22.906], [2.96, 4.454, 24.296], [7.061, 2.708, 24.723], [6.745, 7.955, 22.908], [5.624, 2.708, 23.196], [7.064, 9.705, 24.723], [9.295, 1.108, 20.579], [7.656, 0.761, 19.513], [5.626, 9.705, 23.197], [8.117, 3.008, 20.393], [7.654, 8.549, 19.952], [0.375, 2.707, 23.193], [5.577, 4.448, 19.215], [8.212, 4.457, 24.296], [1.489, 0.956, 22.906], [1.434, 2.734, 19.377], [0.377, 6.207, 23.197], [5.356, 2.633, 21.047], [1.321, 5.966, 19.122], [4.22, 7.962, 22.715], [4.251, 2.706, 24.665], [6.597, 10.155, 14.624], [8.918, 6.547, 18.697], [6.631, 9.729, 17.167], [3.942, 5.481, 14.12], [2.855, 2.75, 20.889], [7.869, 9.61, 15.802], [2.236, 7.918, 16.295], [7.943, 1.46, 12.676], [5.161, 1.034, 18.999], [8.088, 6.116, 20.98], [8.122, 4.828, 12.116], [6.746, 4.24, 15.944], [2.144, 4.968, 15.208], [8.216, 7.964, 15.133], [0.219, 6.18, 21.025], [0.608, 7.95, 19.096], [9.086, 8.924, 17.274], [5.824, 1.452, 13.657], [9.386, 2.141, 14.174], [0.021, 1.069, 19.019], [7.581, 5.769, 16.506], [0.796, 4.107, 15.997], [5.034, 4.512, 16.114], [5.141, 8.024, 18.996], [9.614, 4.033, 15.304], [6.698, 6.415, 19.306]]}, "structure_after_r2SCAN": {"cell_angstrom": [10.5, 10.5, 30.0], "elements": "O Si O Si O O O Si Si Si Si O O O O O O O Si O O O O O O O O Si Si O O O Si Si Si Si O O O O O Si O Si Si O O Si O O O Si Si Si O O Si O O O O O O O O O O Si Si O O Si O O O O Hf O Hf O Hf O O O O O O O Hf O O O O Hf O Hf Hf Hf Hf Hf O O O O O O O O Hf Hf O O O O O O O O Hf Hf O O Hf O Hf O O Hf O Hf O Hf O O Hf O Hf O Hf Hf O Hf O O O O O Dy O W W O O O O W O O O O O Dy Dy O O W O O O Dy", "tags": "11100011011101111000110011011101001011001111000111100000000100000100000112211211111112122112122122112222121111211122211212222222211211212212112211111111111111111111111111", "positions_angstrom": [[9.536, 7.053, 11.958], [2.376, 2.192, 13.584], [6.31, 2.575, 9.645], [8.991, 2.382, 6.377], [5.299, 9.043, 7.276], [9.316, 6.219, 5.291], [2.181, 0.587, 13.228], [8.785, 0.664, 11.568], [4.609, 7.704, 7.859], [1.858, 4.373, 11.533], [5.269, 2.264, 10.859], [1.92, 0.302, 10.544], [9.418, 9.768, 7.639], [10.334, 1.035, 12.088], [6.906, 5.602, 9.583], [6.202, 5.116, 13.958], [4.348, 5.119, 9.564], [3.86, 3.095, 8.165], [1.38, 1.75, 6.736], [6.755, 5.609, 5.284], [3.717, 2.187, 10.352], [4.912, 7.584, 9.466], [10.026, 8.776, 5.29], [5.055, 3.831, 6.025], [5.704, 3.471, 11.959], [8.562, 1.188, 10.061], [8.08, 2.36, 7.731], [5.464, 6.155, 10.051], [9.477, 5.493, 11.514], [2.868, 5.359, 12.277], [10.437, 7.407, 7.489], [5.49, 0.906, 11.648], [5.292, 5.45, 5.957], [2.692, 6.386, 6.308], [2.82, 1.119, 9.469], [8.342, 5.941, 8.917], [5.679, 6.093, 11.676], [9.496, 5.432, 9.887], [0.071, 2.704, 6.65], [8.96, 0.892, 5.673], [1.992, 4.305, 9.879], [1.246, 0.146, 11.992], [0.29, 4.707, 11.959], [9.952, 8.518, 11.45], [9.948, 10.167, 6.14], [8.339, 5.241, 7.476], [8.464, 3.611, 5.458], [7.422, 1.608, 8.988], [8.702, 9.541, 11.64], [0.753, 9.108, 12.218], [2.004, 2.889, 12.164], [4.161, 2.634, 6.642], [5.199, 0.071, 7.791], [8.218, 5.172, 5.857], [0.951, 0.298, 6.138], [2.693, 2.35, 5.971], [10.4, 7.28, 5.858], [2.547, 5.174, 7.401], [3.906, 0.121, 8.77], [10.37, 8.558, 9.877], [8.208, 7.57, 8.758], [5.4, 6.366, 7.324], [3.919, 6.022, 5.274], [6.625, 0.3, 8.499], [1.715, 1.569, 8.3], [3.858, 2.514, 14.077], [4.995, 1.237, 6.665], [9.597, 8.398, 8.489], [3.162, 4.442, 8.729], [3.12, 7.67, 7.202], [1.366, 6.71, 5.456], [6.504, 4.854, 12.393], [2.606, 9.492, 20.465], [1.691, 9.674, 24.717], [1.692, 6.176, 24.721], [2.561, 6.761, 17.62], [3.948, 4.482, 20.533], [1.689, 2.673, 24.717], [6.218, 9.728, 19.12], [0.305, 5.506, 17.087], [3.791, 0.935, 20.576], [6.976, 3.162, 17.391], [2.42, 1.0, 19.058], [2.574, 4.344, 19.006], [7.198, 2.846, 14.77], [4.096, 4.426, 22.708], [2.082, 9.466, 17.198], [9.346, 4.432, 22.706], [2.842, 7.925, 24.293], [5.17, 9.741, 21.031], [10.196, 9.715, 20.868], [9.349, 7.924, 22.708], [1.176, 2.886, 17.23], [2.838, 0.924, 24.29], [6.617, 0.927, 22.904], [9.263, 7.014, 16.744], [0.256, 9.674, 23.188], [5.507, 6.176, 23.192], [3.932, 7.924, 20.646], [9.31, 7.746, 20.422], [9.343, 0.93, 22.705], [1.371, 4.426, 22.903], [9.382, 9.678, 24.656], [9.38, 2.678, 24.657], [0.013, 4.302, 19.215], [9.384, 6.176, 24.663], [0.579, 7.601, 15.695], [5.204, 6.241, 21.084], [1.152, 9.888, 19.075], [9.204, 4.554, 20.688], [6.621, 4.427, 22.902], [9.061, 0.402, 15.424], [0.018, 2.633, 21.092], [3.439, 7.596, 15.042], [4.092, 0.925, 22.707], [6.943, 6.175, 24.72], [4.133, 9.677, 24.665], [1.116, 2.558, 14.585], [6.381, 2.54, 19.286], [8.088, 0.926, 24.289], [2.743, 6.326, 20.468], [4.133, 6.173, 24.661], [8.092, 7.925, 24.292], [1.376, 7.925, 22.901], [2.839, 4.423, 24.291], [6.94, 2.678, 24.718], [6.623, 7.924, 22.903], [5.503, 2.677, 23.191], [6.942, 9.674, 24.718], [9.203, 1.088, 20.567], [7.531, 0.72, 19.578], [5.504, 9.675, 23.192], [8.038, 2.983, 20.342], [7.558, 8.501, 19.919], [0.253, 2.676, 23.188], [5.487, 4.414, 19.222], [8.09, 4.426, 24.291], [1.367, 0.925, 22.901], [1.346, 2.709, 19.369], [0.255, 6.177, 23.192], [5.265, 2.599, 21.04], [1.235, 5.94, 19.122], [4.098, 7.931, 22.71], [4.13, 2.675, 24.66], [6.598, 10.11, 14.612], [8.843, 6.511, 18.678], [6.634, 9.731, 17.169], [3.931, 5.519, 14.109], [2.766, 2.718, 20.876], [7.865, 9.586, 15.801], [2.215, 7.891, 16.314], [7.941, 1.438, 12.674], [5.058, 0.998, 18.983], [7.989, 6.084, 20.959], [8.119, 4.81, 12.116], [6.69, 4.209, 15.926], [2.155, 4.946, 15.205], [8.192, 7.93, 15.142], [0.119, 6.146, 21.017], [0.519, 7.916, 19.094], [9.079, 8.884, 17.26], [5.816, 1.412, 13.654], [9.373, 2.123, 14.184], [-0.089, 1.036, 19.006], [7.551, 5.712, 16.48], [0.797, 4.085, 15.99], [4.98, 4.514, 16.08], [5.051, 7.996, 18.979], [9.627, 4.028, 15.275], [6.606, 6.386, 19.287]]}, "notes_on_the_results": {"known_limit": "Where our DFT code holds a lanthanide's 4f shell in the core, it uses pslibrary's PAW files with an added f projector. That projector was set by agreement with VASP, so a repeat in VASP isn't wholly independent. "}, "run_times": ["melt and quench of 2 cells with the learned potential PET-MAD, 64 runs (170 atoms): 2,054 to 5,430 s each on 4 vCPUs (AMD EPYC, Intel Xeon).", "r²SCAN relaxation in our DFT code, 128 runs (170 atoms): 115 to 960 s each on 16 vCPUs (AMD EPYC, Intel Xeon).", "HSE06 single point in our DFT code, 4 runs (170 atoms): 704 to 1,156 s each on 16 vCPUs (AMD EPYC, Intel Xeon)."]}